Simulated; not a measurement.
{"formula": "AgCd2GaS4", "space_group": "I-42m", "property": "second-order optical susceptibility", "method": {"name": "r²SCAN perturbation theory to third order, for the electrons at low frequency with the ions held", "program": "The DFT code, with our own scripts for the figures over directions", "known_error": "In our tests on CdTe, ZnGeP₂, GaAs and ZnO, whose gaps in r²SCAN are under 1.5 eV, the largest entries were 1.2, 1.2, 1.35 and 3.2 times those measured with infrared light (ZnO's by Zu et al., arXiv:2304.14532), and a smaller entry was far rougher."}, "notes": ["The response has local fields but no excitons, and keeps r²SCAN's own gap, which is about 1.5 eV on its k-mesh, though a mesh can miss the band edges.", "d is half of χ⁽²⁾, in Voigt's notation with x, y and z along a, b and c. Symmetry, and Kleinman's at low frequency, gives the entries that aren't listed, and all change sign in the inverted crystal.", "A powder's d is Kurtz and Perry's root mean square over orientations, which ignores phase matching. The largest d is a size, without its sign.", "Miller's ratio is the powder's d over the cube of the mean linear susceptibility.", "A direction in square brackets is a lattice vector's.", "The remaining notes are on the crystal's structure and ground state.", "r²SCAN puts Cu's and Ag's filled d levels too high, so such a compound's gap is typically 0.6 to 1.1 eV too narrow, and can close."], "structure": {"cell": {"a": 5.829, "c": 11.036}, "sites": [["Ag", "2a", 0, 0, 0], ["Cd", "4d", 0, 0.5, 0.25], ["Ga", "2b", 0, 0, 0.5], ["S", "8i", 0.2292, 0.2292, 0.3834]], "relaxed_in": "r²SCAN", "starting_structure": "a calculated one from the Alexandria database"}, "values": {"powder_d_pm_per_V": 11.0, "largest_d_with_pump_and_harmonic_polarised_alike_pm_per_V": 15.0, "light_polarised_for_that_d": "along [221]", "d_pm_per_V": {"d14": -13.0}, "refractive_indices_for_light_polarised": {"across c": 2.42, "along c": 2.386}, "miller_ratio_pm_per_V": 0.099}, "ground_state": {"method": "r²SCAN", "program": "dft", "energy_above_hull_meV_per_atom": 1, "magnetic_order": "none"}, "run_times": {"this_property": ["r²SCAN DFPT Raman tensors and χ⁽²⁾ with their ground state (8 atoms, 4×4×4 k-mesh, 8×8×8 k-mesh for the density and further k-points of its own for the field's response): 4.1 min on 16 vCPUs (AMD EPYC)."]}}